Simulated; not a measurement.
{"formula": "Sc4MoAl3", "space_group": "I4/mmm", "property": "Bader charges", "method": {"name": "r²SCAN, with Bader's analysis of the density", "program": "our DFT code", "known_error": "In our tests on over 100 crystals, our DFT code's and VASP's mean charges of an element differed by 0.01 e in the median, and by about 0.3 e at most, in perchlorates, where our DFT code's match a calculation with all the electrons."}, "notes": ["A Bader charge is not an oxidation state: in a salt it's usually smaller, and in an alloy it also counts how the atoms share the space.", "Our own script averages the atoms' charges, and gives any maximum of the density on a bond between two like atoms of a non-metal or metalloid to those atoms.", "Electrons between the atoms, as in an electride, count as an atom's unless the density has a maximum there."], "values": {"mean_charges_e": {"Sc": 1.35, "Mo": -1.68, "Al": -1.24}, "mean_basin_volumes_Å3": {"Sc": 12.0, "Mo": 28.1, "Al": 25.5}}, "structure": {"cell": {"a": 4.766, "c": 13.441}, "sites": [["Sc", "8g", 0, 0.5, 0.1202], ["Mo", "2a", 0, 0, 0], ["Al", "2b", 0, 0, 0.5], ["Al", "4e", 0, 0, 0.2438]], "relaxed_in": "r²SCAN", "starting_structure": "a calculated one from the Alexandria database"}, "ground_state": {"method": "r²SCAN", "program": "our DFT code", "energy_above_hull_meV_per_atom": 20, "magnetic_order": "none"}, "run_times": {"this_property": ["Our DFT code, r²SCAN single point with Bader charges (8 atoms, 576 k-points): 18 s on 4 vCPUs (AMD EPYC)."]}}